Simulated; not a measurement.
{"formula": "C12H22B12Cl12N4", "space_group": "P-1", "property": "relaxed structure and formation energy", "method": {"name": "r²SCAN+rVV10", "program": "dft", "known_error": "On molecular and organic crystals with hydrogen in our tests, none with a Hubbard U, it put 14 formation energies 0.1 eV per atom below their measured enthalpies, and made volumes 5% too small, on average. Its competing phases and elements may have used any of our builds. Put on one zero, their energies agreed within 0.13 meV per atom in nine of ten, but about one magnetic run in fifty ended in another state."}, "notes": ["The hull is built from a list of measured and predicted phases of these elements, in the same method. Most of those were relaxed by a learned potential and then loosely by DFT, which in a few left the potential's cell as it was.", "The formation energy leaves out zero-point energy, which matters with so much hydrogen.", "The cohesive energy is relative to free atoms, and not to free molecules.", "An organic compound can lie far above the hull and still keep, since its bonds change only over high barriers.", "The groups are judged by their atoms' distances, and leave out bonds to metals.", "A label such as C1 counts that element's sites, in the structure's order.", "The formation energy is relative to graphite, H₂ molecules, α-rhombohedral B, N₂ molecules and Cl₂ molecules.", "Our list of phases has no other structure of this formula, so none was compared.", "In a crystal of molecules, the gap in r²SCAN+rVV10 was typically 35 to 45% narrower than by G₀W₀ in our tests."], "values": {"formation_energy_eV_per_atom": -0.452, "energy_above_hull_meV_per_atom": 157, "cohesive_energy_eV_per_atom": 4.56, "band_gap_eV": 3.88, "gap_is_direct": false, "least_direct_gap_eV": 3.93, "density_g_per_cm3": 1.66, "volume_Å3_per_atom": 12.56, "magnetic_order": "none", "covalent_groups_of_non_metals_per_formula_unit": {"C6H11N2": 2, "B12Cl12": 1}, "dimensions_of_bonding": 0, "is_polar": false, "nearest_neighbours_Å": {"C–H": 1.08, "C–N": 1.33, "B–B": 1.77, "B–Cl": 1.79}, "neighbours": {"C1": "2 H at 1.09 Å (108° apart), 1 N at 1.47 Å and 1 C at 1.51 Å (N–C–C 112°)", "C2 and C4": "1 H at 1.08 Å, 1 C at 1.36 Å and 1 N at 1.38 Å (C–C–N 107°)", "C3": "3 H at 1.09 Å and 1 C at 1.51 Å", "C5": "1 H at 1.08 Å and 2 N at 1.33 Å (N–C–N 109°)", "C6": "3 H at 1.09 Å and 1 N at 1.46 Å", "H1, H2, H3, H4, H5, H6, H7, H8, H9, H10 and H11": "1 C at 1.08 to 1.09 Å", "B1, B2, B3, B4, B5 and B6": "5 B at 1.77 to 1.79 Å and 1 Cl at 1.79 to 1.80 Å", "N1 and N2": "3 C at 1.33 to 1.47 Å", "Cl1, Cl2, Cl3, Cl4, Cl5 and Cl6": "1 B at 1.79 to 1.80 Å"}, "lowest_mixture_of_other_formulas": [{"formula": "CH4", "space_group": "I-43m", "share_of_atoms": 0.444, "formation_energy_eV_per_atom": -0.258, "structure_is_from": "the Materials Project"}, {"formula": "BCl3", "space_group": "P6_3/m", "share_of_atoms": 0.258, "formation_energy_eV_per_atom": -1.172, "structure_is_from": "the Materials Project"}, {"formula": "BN", "space_group": "P6_3/mmc", "share_of_atoms": 0.129, "formation_energy_eV_per_atom": -1.409, "structure_is_from": "the Materials Project"}, {"formula": "C", "share_of_atoms": 0.089}, {"formula": "B4C", "space_group": "Cm", "share_of_atoms": 0.081, "formation_energy_eV_per_atom": -0.13, "structure_is_from": "the Materials Project"}], "energy_above_that_mixture_meV_per_atom": 157}, "structure": {"cell": {"a": 9.432, "b": 9.471, "c": 9.982, "alpha": 104.23, "beta": 107.63, "gamma": 103.06}, "sites": [["C", "2i", 0.05, 0.272, 0.3192], ["C", "2i", 0.0879, 0.011, 0.2731], ["C", "2i", 0.0489, 0.7453, 0.5877], ["C", "2i", 0.2135, 0.9601, 0.2866], ["C", "2i", 0.3016, 0.2136, 0.3679], ["C", "2i", 0.5047, 0.0867, 0.3672], ["H", "2i", 0.0246, 0.2788, 0.5284], ["H", "2i", 0.0357, 0.0515, 0.7684], ["H", "2i", 0.0228, 0.7543, 0.7979], ["H", "2i", 0.1317, 0.3885, 0.3593], ["H", "2i", 0.1141, 0.664, 0.5927], ["H", "2i", 0.1342, 0.861, 0.6317], ["H", "2i", 0.2204, 0.8453, 0.2567], ["H", "2i", 0.379, 0.3308, 0.4112], ["H", "2i", 0.4127, 0.8244, 0.5282], ["H", "2i", 0.5098, 0.9739, 0.3692], ["H", "2i", 0.4669, 0.8928, 0.7259], ["B", "2i", 0.3016, 0.4619, 0.9239], ["B", "2i", 0.3864, 0.3492, 0.0236], ["B", "2i", 0.41, 0.5439, 0.1206], ["B", "2i", 0.3979, 0.3399, 0.8478], ["B", "2i", 0.4352, 0.6545, 0.0031], ["B", "2i", 0.4288, 0.5274, 0.8351], ["N", "2i", 0.1457, 0.1693, 0.3236], ["N", "2i", 0.3456, 0.0884, 0.3465], ["Cl", "2i", 0.0937, 0.4227, 0.8453], ["Cl", "2i", 0.2661, 0.1863, 0.0434], ["Cl", "2i", 0.3181, 0.5895, 0.2519], ["Cl", "2i", 0.286, 0.171, 0.686], ["Cl", "2i", 0.3675, 0.8163, 0.0033], ["Cl", "2i", 0.3553, 0.5533, 0.6577]], "relaxed_in": "r²SCAN+rVV10", "before_relaxation": {"source": "a measured one from the Crystallography Open Database", "space_group": "P-1", "cell": {"a": 9.374, "b": 9.645, "c": 9.963, "alpha": 105.12, "beta": 104.02, "gamma": 102.28}, "sites": [["C", "2i", 0.0209, 0.2722, 0.333], ["C", "2i", 0.0662, 0.0124, 0.2632], ["C", "2i", 0.0663, 0.7459, 0.5636], ["C", "2i", 0.1888, 0.963, 0.2723], ["C", "2i", 0.268, 0.2076, 0.3633], ["C", "2i", 0.4755, 0.0863, 0.3549], ["H", "2i", 0.0059, 0.2762, 0.534], ["H", "2i", 0.0382, 0.048, 0.7762], ["H", "2i", 0.0521, 0.7477, 0.7649], ["H", "2i", 0.0878, 0.3771, 0.3671], ["H", "2i", 0.1289, 0.6764, 0.5588], ["H", "2i", 0.1334, 0.8494, 0.5977], ["H", "2i", 0.1885, 0.8611, 0.2418], ["H", "2i", 0.3331, 0.3081, 0.4082], ["H", "2i", 0.4602, 0.8462, 0.5468], ["H", "2i", 0.4821, 0.9841, 0.3443], ["H", "2i", 0.4884, 0.8794, 0.7187], ["B", "2i", 0.3069, 0.467, 0.9276], ["B", "2i", 0.3848, 0.3558, 0.027], ["B", "2i", 0.4025, 0.547, 0.1207], ["B", "2i", 0.4062, 0.3431, 0.8526], ["B", "2i", 0.4356, 0.6525, 0.0017], ["B", "2i", 0.4393, 0.5264, 0.8366], ["N", "2i", 0.1174, 0.1678, 0.3212], ["N", "2i", 0.3161, 0.0868, 0.334], ["Cl", "2i", 0.1036, 0.4319, 0.8528], ["Cl", "2i", 0.2615, 0.2001, 0.0481], ["Cl", "2i", 0.3035, 0.5964, 0.2511], ["Cl", "2i", 0.3056, 0.1782, 0.6953], ["Cl", "2i", 0.3699, 0.8135, 0.0008], ["Cl", "2i", 0.3753, 0.5525, 0.6623]]}}, "measured": ["Measured at 173 K: a = 9.374 Å, b = 9.645 Å, c = 9.963 Å, α = 105.12°, β = 104.02° and γ = 102.28° (Inorganic Chemistry, 2009; COD 4301270). The relaxed volume is 3.4% smaller. In the measured cell, the relaxed fractional coordinates put the farthest atom 0.48 Å from its measured place."], "notes_on_the_results": {"notes": ["DFT reaches this structure both by itself and after a learned potential has taken the relaxation's first steps. No distortion of lower symmetry was looked for, except any that an order of spins or orbitals brings, so the crystal may be unstable against one.", "The strongest bonds, judged by their lengths, form separate B₁₂Cl₁₂ and C₆H₁₁N₂ groups, and the shortest contact between those is H–H at 2.60 Å. That joins two of one kind of part, and not parts of different kinds. Between atoms other than H it is C–Cl at 3.09 Å.", "No moments survive from a start with parallel spins.", "The band gap is indirect, from the zone-boundary point k = (0, 0.5, −0.5) to Γ. The least direct gap lies at Γ. Here k is in the reciprocal axes of the conventional cell."]}, "run_times": {"relaxation_and_ground_state": ["The learned potential PET-MAD, first guess at the structure, which DFT may not use (62 atoms): 44 s on 4 vCPUs (AMD EPYC).", "r²SCAN+rVV10 single point, 2 runs (62 atoms, 18 k-points, spin-polarised): 31 to 40 s each on 16 vCPUs (Intel Xeon).", "r²SCAN+rVV10 relaxation, 3 runs (62 atoms): from 42 s (8 k-points, 11 steps) to 62 s (4×4×4 k-mesh, 2 steps) on 16 vCPUs (Intel Xeon), summing to 2.6 min.", "r²SCAN+rVV10 single point with band energies, 2 runs (62 atoms, 18 k-points): 17 s (bands at 14 k-points) and 1.8 min (bands at 76 k-points) on 16 vCPUs (Intel Xeon).", "Together these used 96 vCPU-minutes."]}}